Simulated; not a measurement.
{"formula": "TaSbO4", "space_group": "Pnna", "property": "Seebeck coefficient against doping and temperature", "of": {"carriers": "electrons"}, "method": {"name": "Boltzmann equation at a constant relaxation time, on r²SCAN's bands with spin–orbit coupling", "program": "The DFT code and BoltzTraP2 26.3.1", "known_error": "In our only tests with gaps over 1 eV in r²SCAN, on three oxides and TiCoSb, whose gaps reach 2.2 eV, it fell short of all 14 measured coefficients, typically by a third. Our checks add no k-points between the lines that a note describes, so a value can occasionally be off by several times what they show, above all where many bands cross near an edge, as in a supercell."}, "notes": ["Each mass is that of one parabolic band with as many electrons and the same conductivity or Seebeck coefficient.", "The values without an axis are for grains of all orientations side by side.", "While one sign of carrier conducts, the coefficient depends on how the relaxation time changes with energy, and not on its length. The second set of values has scattering in proportion to the density of states, which in doped crystals missed measurements by more, nearly always falling short, and sometimes had the wrong sign.", "Doping only moves the Fermi level in the static crystal's bands, which is crude at 10²¹ per cm³. Phonon drag and polarons are left out, and whether the crystal can be so doped or so heated isn't calculated.", "The remaining notes are on the crystal's structure and ground state.", "In a wide-gap oxide of Ti, V, Nb, Ta, Mo or W, the gap in r²SCAN is typically 0 to 15% below the measured edge of absorption, by our tests."], "caution": "Some of these results are doubtful; see the notes after them.", "structure": {"cell": {"a": 5.56, "b": 11.887, "c": 4.97}, "sites": [["Ta", "4d", 0.1236, 0.25, 0.25], ["Sb", "4c", 0.25, 0, 0.6958], ["O", "8e", 0.0808, 0.0948, 0.4165], ["O", "8e", 0.1513, 0.6991, 0.5075]], "relaxed_in": "r²SCAN", "starting_structure": "a calculated one from the Materials Project"}, "values": {"net_doping_per_cm3": [1e+18, 1e+19, 1e+20, 1e+21], "seebeck_coefficient_microvolt_per_K": {"300 K": [-660, -462, -271, -102], "600 K": [-746, -548, -350, -160], "900 K": [-787, -588, -390, -196]}, "seebeck_coefficient_with_scattering_by_density_of_states_microvolt_per_K": {"300 K": [-573, -376, -194, -70], "600 K": [-686, -488, -294, -121], "900 K": [-741, -542, -346, -159]}, "seebeck_coefficient_by_axis_microvolt_per_K": {"a": {"300 K": [-674, -476, -282, -105], "600 K": [-752, -554, -356, -163], "900 K": [-790, -592, -394, -198]}, "b": {"300 K": [-621, -424, -236, -79], "600 K": [-717, -518, -322, -140], "900 K": [-768, -570, -372, -184]}, "c": {"300 K": [-664, -467, -275, -107], "600 K": [-751, -553, -355, -164], "900 K": [-790, -591, -393, -197]}}, "conductivity_over_relaxation_time_1e18_per_ohm_m_s": {"300 K": [0.015, 0.15, 1.5, 15], "600 K": [0.014, 0.14, 1.4, 14], "900 K": [0.013, 0.13, 1.3, 12]}, "conductivity_over_relaxation_time_by_axis_1e18_per_ohm_m_s": {"a": {"300 K": [0.02, 0.2, 2.1, 22], "600 K": [0.021, 0.21, 2.1, 20], "900 K": [0.019, 0.19, 1.9, 18]}, "b": {"300 K": [0.0095, 0.095, 0.89, 6.6], "600 K": [0.0068, 0.068, 0.67, 5.6], "900 K": [0.0055, 0.055, 0.54, 4.8]}, "c": {"300 K": [0.016, 0.16, 1.6, 16], "600 K": [0.016, 0.16, 1.6, 15], "900 K": [0.014, 0.14, 1.4, 14]}}, "fermi_level_above_the_conduction_band_bottom_eV": {"300 K": [-0.12, -0.06, 0.0, 0.1], "600 K": [-0.31, -0.19, -0.07, 0.08], "900 K": [-0.52, -0.35, -0.17, 0.04]}, "conductivity_mass_in_electron_masses": {"300 K": [1.9, 1.9, 1.8, 1.9], "600 K": [2.0, 2.0, 2.0, 2.1], "900 K": [2.2, 2.2, 2.2, 2.3]}, "seebeck_mass_in_electron_masses": {"300 K": [3.6, 3.6, 3.7, 3.7], "600 K": [3.5, 3.5, 3.5, 3.4], "900 K": [3.2, 3.2, 3.2, 3.1]}, "highest_power_factor_over_relaxation_time_1e10_W_per_m_K2_s": {"300 K": 17, "600 K": 35, "900 K": 47}, "doping_at_that_power_factor_per_cm3": {"300 K": 5e+20, "600 K": 9e+20, "900 K": 1e+21}, "seebeck_coefficient_at_that_power_factor_microvolt_per_K": {"300 K": -144, "600 K": -166, "900 K": -196}, "gap_of_these_bands_eV": 3.35}, "ground_state": {"method": "r²SCAN", "program": "dft", "energy_above_hull_meV_per_atom": 0, "magnetic_order": "none"}, "notes_on_the_results": {"notes": ["The bands have a gap of 3.35 eV, against a gap of 3.43 eV without spin–orbit coupling.", "Within 0.3 eV of their bottom, the conduction bands have minima at Γ (one valley), at the zone-boundary point k = (0.5, 0, 0.5) (one valley, shared by 2 bands, 0.04 eV higher), at Γ (one valley, 0.04 eV higher) and at Γ (one valley, 0.22 eV higher). Here k is in the reciprocal axes of the conventional cell. Valleys with a barrier of under 15 meV between them count as one. Where two bands cross, the interpolation can make the crossing look like a valley.", "The sums count the calculated bands' states within 1.2 eV of the band edges, with BoltzTraP2's limit on the Fermi function's argument (fd._FD_XMAX) set to 60. For the second set, our script finds the mean squared velocity at each energy in bins of 0.005 meV, on up to eight randomly shifted k-meshes.", "BoltzTraP2 interpolated the bands from 693 k-points that symmetry leaves distinct, and misses further points near the edges by about 1 meV. The crystal's lattice planes lie up to 11.9 Å apart, so each k-point near a band edge was put on a line of 16 across the zone, at right angles to those planes. As a check, the sums were repeated with lines of half as many, and with a Fourier series that is smoother from one line to the next, each time with other random shifts. That changes the given tables of Seebeck coefficients and conductivities by 3% or less, with a coefficient's size taken as at least 86 μV/K and at most 500.", "The highest power factor is sought among the dopings of 10¹⁷ to 10²¹ per cm³ that give the coefficient the carriers' own sign, and leave the Fermi level within 0.5 eV of the gap. At 900 K it is still rising at one of those limits."]}, "run_times": {"this_property": ["r²SCAN+SOC single point with band energies, 3 runs (24 atoms, 24 k-points): from 16 s (bands at 15 k-points) to 1.7 min (bands at 163 k-points) on 16 vCPUs (AMD EPYC), summing to 2.4 min.", "r²SCAN+SOC single point with band energies, 3 runs (24 atoms, 24 k-points): from 3.5 min (bands at 174 k-points) to 4.3 min (bands at 175 k-points) on 16 vCPUs (Intel Xeon), summing to 12 min.", "BoltzTraP2, band interpolation and Boltzmann transport, 3 runs (24 atoms, 19 bands): from 25 s (382 irreducible k-points) to 37 s (693 irreducible k-points) on 4 vCPUs (AMD EPYC), summing to 95 s.", "BoltzTraP2, band interpolation and search for valleys (24 atoms, 19 bands, 175 irreducible k-points): 4 s on 4 vCPUs (AMD EPYC).", "Together these used 3.9 vCPU-hours."]}}